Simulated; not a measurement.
{"formula": "CdCr2Se4", "space_group": "Fd-3m", "property": "sound speeds, the Debye temperature, and rough estimates of the thermal conductivity", "method": {"name": "Christoffel's equation for sound, starting from the crystal as relaxed in vdW-DF3-opt2", "program": "VASP 6.6.1", "run_in": "vdW-DF3-opt2", "by_quantity": ["Debye temperature, longitudinal speed of sound, transverse speed of sound: vdW-DF3-opt2, from the elastic constants"], "in_general": "The elastic constants, from strained cells in the ground state's own method, give the speeds and the Debye temperature. Cahill's model gives the conductivity of a glass, and Slack's formula a rough one for the crystal, with no scattering calculated and the anharmonicity guessed from Poisson's ratio. In our test on 51 measured crystals, with r²SCAN's elastic constants, Slack's was typically off by a factor of 2.6, either way. The ground state's own program gives the stresses. Our own scripts fit the elastic constants to them, and apply the published formulas."}, "values": {"longitudinal_sound_speed_of_a_polycrystal_in_km/s": 4.29, "shear_sound_speed_of_a_polycrystal_in_km/s": 2.07, "Debye_mean_of_the_sound_speeds_in_km/s": 2.31, "highest_sound_speed_in_any_direction_in_km/s": 4.52, "lowest_sound_speed_in_any_direction_in_km/s": 1.66, "acoustic_impedance_of_a_polycrystal_in_MRayl": 24.3, "Debye_temperature_from_the_elastic_constants_in_K": 244, "least_lattice_thermal_conductivity_at_300_K_by_Cahill's_model_in_W/(m_K)": 0.56, "lattice_thermal_conductivity_at_300_K_by_Slack's_formula_in_W/(m_K)": 1.2}, "structure": {"origin_choice": 2, "cell": {"a": 10.766}, "sites": [["Cd", "8a", 0.125, 0.125, 0.125], ["Cr", "16d", 0.5, 0.5, 0.5], ["Se", "32e", 0.2652, 0.2652, 0.2652]], "relaxed_in": "vdW-DF3-opt2", "starting_structure": "a measured one from the Crystallography Open Database"}, "notes_on_the_results": {"notes": ["Sound, from the elastic constants by VASP's vdW-DF3-opt2: in a polycrystal 4.29 km/s lengthwise and 2.07 in shear, from a bulk modulus of 71.9 GPa, a shear modulus of 24.3 GPa and a density of 5.67 g/cm³. Its acoustic impedance is 24.3 MRayl.", "The three waves' speeds in km/s are 4.04, 2.41 and 2.41 along a. Over all directions they range from 1.66 to 4.52.", "Debye temperature: 244 K, from a mean speed of 2.31 km/s, which is over the single crystal's directions and weights the slowest waves most.", "Cahill's model gives 0.56 W/(m K) at 300 K for the conductivity that its lattice would have as a glass, which is roughly the least that it could have.", "Slack's formula gives 1.2 W/(m K) at 300 K, for 14 atoms in the primitive cell and a Grüneisen parameter of 2.11, which is only guessed from Poisson's ratio, 0.35. No scattering of phonons was calculated."]}, "run_times": {"this_calculation": ["The learned potential PET-OMat, finite-difference Hessian to precondition DFT's relaxation, 3 runs (14 atoms): 8 to 10 s each on 4 vCPUs (AMD EPYC), summing to 27 s.", "VASP, vdW-DF3-opt2 relaxation in a fixed cell for the elastic constants, 3 runs (14 atoms, 8×8×8 k-mesh, spin-polarised): from 8.4 min (2 steps) to 35 min (3 steps) on 16 vCPUs, summing to 75 min.", "Together these used 20 vCPU-hours."]}}